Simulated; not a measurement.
{"material": "amorphous SiO₂/largely crystalline HfO₂ with an oxide layer of 50% V and 50% Zr", "family": "dipole layers between amorphous silica and largely crystalline hafnia", "design": {"dopant": "V", "codopant": "Zr", "share": 50}, "added_cations_1e14_per_cm2": {"V": 3.63, "Zr": 3.63}, "method": "Learned potentials made this structure. NEP89 quenched the two films, and PET-MAD relaxed them, and then, with every mass set to 25 u, melted the middle of the stack at 5000 K, held it at 3200 K for 4.5 ps, cooled it to 1400 K in 9 ps and then to 100 K, and relaxed it. r²SCAN at 500 eV (PAW, Γ point, dipole correction) then relaxed it for up to 12 steps, towards 0.12 eV/Å. Atoms tagged 0 stayed where the potentials put them, and those tagged 2 moved as one body. The undoped stacks' and crystalline oxides' values were calculated beforehand in the DFT code, with the same PAW files. A threshold shift is the vacuum step of a blank, which is the same stack with a layer of HfO₂, less this stack's.", "check_against_measurements": "This method missed its check: for six elements, differences between mean shifts were 0.32 V off, where 0.25 was allowed and predicting no change gives 0.44. That supports a large change's direction, and not its size. The other quantities are unchecked. No measured shift was compared for V. No measured shift was compared for Zr.", "limits": "There is no silicon channel, gate metal or fixed charge, and the layer was put at the interface by hand. The potentials have no explicit long-range electrostatics. PET-MAD's energies favour large dipoles more than r²SCAN's do, so it probably exaggerates differences between layers. The slab's free faces can set its gap. The melt's height is fixed by an assumed volume for each oxide, which the added thickness mostly repeats.", "note": "This is one small glass. Its step scatters from glass to glass by 0.6 to 1.2 V, depending on the layer, so only the mean of many is a prediction. A state's shares are as the DFT code divides it among the atoms, and another division would give other shares.", "zero_of_the_shifts": "The blank only adds HfO₂ to HfO₂, which should shift nothing, yet its vacuum step lies 0.26 ± 0.05 V from that of the stack with no layer, for an unknown cause. So the zero of these shifts is unsure by about that much, and those from the blank were mostly more negative than the measured ones. This layer's mean shift is negative from the blank and positive from the stack with no layer, so the calculation doesn't show which way it moves a threshold.", "threshold_shift_of_all_cells_V": {"mean": -0.211, "standard_error": 0.069, "cells": 127, "mean_from_the_stack_with_no_layer": 0.052}, "r2SCAN": {"vacuum_step_hafnia_less_silica_eV": -0.58, "slab_gap_eV": 2.276, "highest_filled_state_shares": {"Si": 0.0, "O": 0.95, "Hf": 0.05, "V": 0.0, "Zr": 0.0}, "lowest_empty_state_shares": {"Si": 0.01, "O": 0.27, "Hf": 0.01, "V": 0.71, "Zr": 0.0}, "threshold_shift_V": -0.946, "largest_force_left_eV_per_angstrom": 1.204, "dopants": {"V": {"effective_coordination_number": 3.76, "oxygen_bond_angstrom": 1.72, "share_of_its_oxygens_on_Si": 0.18, "share_of_its_oxygens_on_Hf": 0.47}, "Zr": {"effective_coordination_number": 4.71, "oxygen_bond_angstrom": 2.046, "share_of_its_oxygens_on_Si": 0.2, "share_of_its_oxygens_on_Hf": 0.5}}, "Si_O_Si_bridges": 45, "oxygens_on_one_Si": 6, "O_O_bonds": 0}, "structure_from_the_learned_potentials": {"cell_angstrom": [10.5, 10.5, 30.0], "elements": "Si Si O O Si O Si O Si Si O O O O O O Si O O Si O O Si O O O O O Si O O O O Si O O Si Si O O Si O Si Si O O Si Si O O O O O O Si O O O O O O O Si O O Si O Si Si O O Si O O O Hf Hf O Hf Hf O Hf Hf O O O O O O Hf O O O O O O O O O Hf Hf O O O Hf Hf O O O Hf O O O O Hf O Hf O O Hf Hf O Hf Hf Hf Hf O O O O O Hf O Hf O O O O O Hf O O O Hf O V V O Zr Zr O V O O O O V O O O O O O O O Zr O O Zr O", "tags": "10101111000111100010000110110000000110011110001110101001110001100001000111221222111212212211122122212112111212222121112212112121112222112121112211111111111111111111111111", "positions_angstrom": [[9.276, 1.979, 11.676], [3.743, 7.962, 6.301], [9.16, 7.42, 12.995], [6.683, 7.696, 8.196], [9.318, 6.083, 12.027], [1.227, 7.886, 9.59], [8.036, 9.93, 10.908], [2.711, 5.631, 9.353], [7.82, 4.75, 7.354], [2.595, 2.684, 7.631], [5.491, 1.182, 6.468], [2.597, 1.126, 12.633], [2.79, 4.838, 12.745], [8.663, 0.871, 10.641], [6.604, 9.784, 10.138], [7.615, 5.301, 8.873], [2.109, 6.927, 8.611], [10.08, 1.79, 8.467], [6.06, 6.777, 10.592], [6.416, 6.373, 9.081], [4.412, 10.348, 8.43], [3.906, 3.559, 7.95], [4.159, 0.345, 6.893], [7.824, 5.459, 11.926], [1.135, 9.566, 13.113], [9.396, 4.462, 7.191], [5.321, 5.274, 12.681], [4.54, 0.764, 10.877], [6.806, 7.455, 6.584], [1.114, 6.364, 7.479], [6.284, 1.548, 8.964], [2.072, 2.208, 9.067], [2.573, 7.153, 5.449], [4.028, 4.717, 9.071], [5.128, 5.672, 8.418], [10.333, 2.822, 10.731], [10.092, 7.866, 9.698], [6.64, 1.864, 7.399], [7.368, 5.939, 6.329], [10.202, 4.983, 12.806], [1.128, 0.456, 12.288], [7.918, 2.568, 12.289], [7.879, 8.35, 13.384], [9.496, 8.738, 6.656], [3.752, 9.564, 6.001], [1.523, 3.654, 6.957], [4.188, 1.217, 12.391], [0.63, 1.806, 9.711], [4.347, 4.13, 10.527], [0.493, 5.216, 5.261], [5.258, 0.673, 13.461], [6.892, 3.44, 7.121], [10.292, 1.283, 12.773], [9.544, 8.254, 8.218], [1.056, 6.641, 5.887], [9.824, 6.472, 10.528], [9.224, 8.904, 10.562], [1.0, 0.486, 10.636], [3.296, 7.754, 7.866], [2.926, 1.389, 6.74], [8.011, 1.134, 7.001], [4.54, 2.437, 17.241], [4.176, 4.298, 12.118], [10.473, 7.84, 5.704], [5.292, 7.533, 5.969], [9.605, 1.288, 6.973], [10.063, 10.273, 6.591], [5.448, 0.322, 9.614], [0.107, 3.94, 6.253], [7.954, 8.522, 6.114], [10.096, 2.412, 5.865], [6.432, 6.244, 12.072], [3.316, 6.11, 17.962], [8.179, 7.341, 18.414], [1.919, 4.061, 22.922], [8.639, 0.56, 24.304], [4.227, 4.476, 17.341], [4.637, 7.565, 22.728], [3.392, 0.562, 24.313], [6.053, 2.311, 23.203], [0.141, 3.114, 18.682], [9.833, 0.594, 20.679], [7.463, 4.195, 16.166], [9.89, 4.064, 22.717], [2.145, 1.801, 17.552], [9.888, 0.562, 22.721], [4.688, 2.315, 24.68], [5.578, 9.31, 21.024], [4.638, 0.565, 22.725], [0.806, 5.812, 23.203], [8.072, 9.973, 17.4], [0.725, 9.537, 21.092], [6.129, 0.653, 19.119], [9.887, 7.563, 22.718], [1.918, 7.564, 22.923], [3.028, 7.3, 14.379], [9.936, 2.314, 24.678], [7.496, 9.313, 24.727], [7.496, 5.808, 24.732], [4.582, 7.428, 20.704], [6.053, 9.312, 23.205], [8.558, 2.176, 20.418], [0.132, 8.147, 15.931], [2.245, 2.312, 24.739], [7.092, 9.273, 19.059], [9.954, 4.091, 20.409], [2.759, 7.952, 20.183], [2.246, 9.312, 24.738], [7.662, 2.808, 17.488], [3.39, 7.562, 24.315], [7.168, 0.562, 22.912], [4.638, 4.069, 22.728], [1.918, 0.562, 22.925], [0.878, 7.861, 18.453], [0.805, 2.311, 23.207], [0.571, 2.4, 21.061], [9.869, 6.912, 17.361], [0.692, 5.538, 21.039], [9.937, 9.308, 24.678], [8.642, 7.558, 24.304], [6.767, 5.941, 19.088], [7.495, 2.309, 24.726], [1.656, 9.391, 19.364], [4.02, 3.798, 20.68], [0.804, 9.311, 23.206], [1.888, 6.132, 19.376], [7.168, 4.062, 22.913], [5.396, 4.154, 19.214], [0.448, 3.262, 14.889], [3.436, 5.686, 20.808], [7.165, 7.56, 22.92], [3.39, 4.061, 24.314], [9.937, 5.809, 24.675], [8.641, 4.059, 24.302], [0.097, 5.502, 18.562], [6.546, 7.479, 13.088], [4.688, 5.812, 24.689], [0.608, 0.603, 19.099], [2.245, 5.812, 24.734], [4.65, 0.605, 20.569], [5.957, 3.525, 15.082], [8.441, 3.668, 14.47], [4.69, 9.314, 24.684], [6.051, 5.809, 23.211], [1.014, 5.775, 14.89], [2.585, 5.65, 14.358], [7.229, 10.095, 15.934], [3.533, 10.261, 18.955], [6.608, 2.254, 13.758], [7.005, 2.621, 19.312], [7.552, 1.017, 15.111], [1.569, 2.33, 18.999], [2.612, 3.968, 19.068], [2.64, 10.054, 15.945], [5.648, 2.346, 21.054], [4.625, 2.816, 12.63], [10.013, 4.474, 14.548], [7.799, 8.739, 14.956], [3.455, 4.744, 15.486], [9.151, 5.45, 16.065], [5.714, 7.725, 19.025], [6.053, 6.01, 21.014], [3.117, 1.945, 20.403], [5.601, 10.033, 16.421], [8.099, 4.578, 19.682], [1.634, 8.754, 14.875], [8.451, 9.716, 20.298], [7.807, 9.708, 12.51], [3.909, 0.593, 17.106], [6.132, 5.391, 17.179]]}, "structure_after_r2SCAN": {"cell_angstrom": [10.5, 10.5, 30.0], "elements": "Si Si O O Si O Si O Si Si O O O O O O Si O O Si O O Si O O O O O Si O O O O Si O O Si Si O O Si O Si Si O O Si Si O O O O O O Si O O O O O O O Si O O Si O Si Si O O Si O O O Hf Hf O Hf Hf O Hf Hf O O O O O O Hf O O O O O O O O O Hf Hf O O O Hf Hf O O O Hf O O O O Hf O Hf O O Hf Hf O Hf Hf Hf Hf O O O O O Hf O Hf O O O O O Hf O O O Hf O V V O Zr Zr O V O O O O V O O O O O O O O Zr O O Zr O", "tags": "10101111000111100010000110110000000110011110001110101001110001100001000111221222111212212211122122212112111212222121112212112121112222112121112211111111111111111111111111", "positions_angstrom": [[9.293, 1.978, 11.788], [3.743, 7.962, 6.301], [9.335, 7.594, 12.953], [6.683, 7.696, 8.196], [9.617, 6.251, 12.055], [1.286, 7.982, 9.541], [8.025, 9.971, 10.89], [2.717, 5.634, 9.37], [7.82, 4.75, 7.354], [2.595, 2.684, 7.631], [5.491, 1.182, 6.468], [2.574, 1.114, 12.588], [3.166, 5.236, 12.56], [8.529, 0.982, 10.744], [6.626, 9.772, 10.076], [7.615, 5.301, 8.873], [2.109, 6.927, 8.611], [10.08, 1.79, 8.467], [6.26, 6.703, 10.642], [6.416, 6.373, 9.081], [4.412, 10.348, 8.43], [3.906, 3.559, 7.95], [4.159, 0.345, 6.893], [8.21, 5.442, 12.004], [1.216, 9.488, 13.04], [9.396, 4.462, 7.191], [5.776, 4.956, 12.567], [4.606, 0.765, 10.917], [6.806, 7.455, 6.584], [1.114, 6.364, 7.479], [6.284, 1.548, 8.964], [2.072, 2.208, 9.067], [2.573, 7.153, 5.449], [4.028, 4.717, 9.071], [5.128, 5.672, 8.418], [10.337, 2.8, 10.794], [10.154, 7.984, 9.683], [6.64, 1.864, 7.399], [7.368, 5.939, 6.329], [10.748, 5.392, 12.804], [1.139, 0.39, 12.258], [8.031, 2.606, 12.582], [7.966, 8.36, 13.366], [9.496, 8.738, 6.656], [3.752, 9.564, 6.001], [1.523, 3.654, 6.957], [4.162, 1.201, 12.417], [0.623, 1.813, 9.723], [4.445, 4.062, 10.467], [0.493, 5.216, 5.261], [5.173, 0.669, 13.551], [6.892, 3.44, 7.121], [10.318, 1.193, 12.799], [9.544, 8.254, 8.218], [1.056, 6.641, 5.887], [9.929, 6.6, 10.504], [9.318, 9.07, 10.528], [0.974, 0.466, 10.608], [3.296, 7.754, 7.866], [2.926, 1.389, 6.74], [8.011, 1.134, 7.001], [5.035, 2.425, 16.452], [4.392, 4.303, 12.05], [10.473, 7.84, 5.704], [5.292, 7.533, 5.969], [9.605, 1.288, 6.973], [10.063, 10.273, 6.591], [5.455, 0.318, 9.612], [0.107, 3.94, 6.253], [7.954, 8.522, 6.114], [10.096, 2.412, 5.865], [6.753, 6.117, 12.076], [3.957, 5.564, 17.804], [8.801, 7.34, 18.463], [2.587, 4.023, 22.807], [9.307, 0.522, 24.189], [5.203, 4.403, 16.792], [5.305, 7.527, 22.613], [4.06, 0.524, 24.198], [6.721, 2.273, 23.088], [0.586, 3.051, 18.565], [10.481, 0.519, 20.57], [8.408, 4.082, 16.05], [10.558, 4.026, 22.602], [2.77, 1.95, 17.56], [10.556, 0.524, 22.606], [5.356, 2.277, 24.565], [6.241, 9.263, 20.872], [5.306, 0.527, 22.61], [1.474, 5.774, 23.088], [8.455, 9.959, 17.308], [1.419, 9.477, 20.956], [6.782, 0.656, 19.046], [10.555, 7.525, 22.603], [2.586, 7.526, 22.808], [3.602, 7.649, 13.995], [10.604, 2.276, 24.563], [8.164, 9.275, 24.612], [8.163, 5.77, 24.617], [5.214, 7.359, 20.607], [6.721, 9.274, 23.09], [9.222, 2.115, 20.398], [0.277, 8.41, 15.967], [2.913, 2.274, 24.624], [7.647, 9.216, 19.053], [10.618, 4.123, 20.344], [3.458, 7.892, 19.92], [2.914, 9.274, 24.623], [8.319, 2.726, 17.401], [4.058, 7.524, 24.2], [7.836, 0.524, 22.797], [5.306, 4.031, 22.613], [2.586, 0.524, 22.81], [1.626, 7.803, 18.194], [1.473, 2.273, 23.092], [1.214, 2.344, 20.926], [10.445, 6.984, 17.37], [1.313, 5.603, 20.957], [10.605, 9.27, 24.563], [9.31, 7.52, 24.189], [7.408, 5.863, 18.98], [8.162, 2.271, 24.612], [2.31, 9.35, 19.199], [4.69, 3.792, 20.545], [1.472, 9.273, 23.091], [2.548, 6.036, 19.229], [7.836, 4.024, 22.798], [5.999, 3.991, 18.929], [1.795, 3.948, 14.658], [4.064, 5.67, 20.703], [7.832, 7.522, 22.805], [4.058, 4.024, 24.199], [10.605, 5.771, 24.56], [9.309, 4.021, 24.188], [0.671, 5.499, 18.536], [6.738, 7.321, 13.139], [5.356, 5.774, 24.574], [1.213, 0.541, 18.966], [2.913, 5.774, 24.619], [5.296, 0.601, 20.447], [6.717, 3.833, 14.989], [9.692, 3.523, 14.554], [5.358, 9.276, 24.569], [6.719, 5.771, 23.096], [1.648, 6.485, 14.893], [3.18, 6.063, 14.162], [7.507, 10.113, 15.928], [4.117, 10.313, 18.774], [6.564, 2.221, 13.838], [7.706, 2.568, 19.268], [7.666, 1.086, 15.068], [2.026, 2.372, 19.009], [2.839, 3.913, 19.454], [2.881, 9.992, 15.869], [6.332, 2.337, 20.953], [4.556, 2.804, 12.688], [10.895, 4.758, 14.497], [7.967, 8.768, 14.917], [4.299, 5.275, 15.132], [9.913, 5.521, 16.0], [6.311, 7.611, 18.912], [6.636, 5.871, 20.893], [3.834, 1.926, 20.359], [5.921, 9.946, 16.438], [8.733, 4.529, 19.65], [1.786, 8.7, 14.81], [9.085, 9.673, 20.195], [7.726, 9.682, 12.464], [4.18, 0.624, 16.846], [7.069, 5.348, 17.027]]}, "run_times": ["melt and quench of 2 cells with the learned potential PET-MAD, 64 runs (170 atoms): 2,926 to 6,431 s each on 4 vCPUs (AMD EPYC, Intel Xeon).", "r²SCAN relaxation, 128 runs (170 atoms): 110 to 1,240 s each on 16 vCPUs (AMD EPYC, Intel Xeon).", "HSE06 single point, 3 runs (170 atoms): 637 to 2,384 s each on 16 vCPUs (AMD EPYC, Intel Xeon)."]}